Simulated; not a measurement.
{"formula": "SrPd2Sb2", "space_group": "P4/nmm", "property": "dilute substitutional solute", "of": {"solute": "Cu"}, "method": {"name": "r²SCAN supercell, relaxed in a fixed cell and corrected for its strain", "program": "dft", "known_error": "In pure non-magnetic metals, plain r²SCAN missed 22 measured heats of solution by 0.13 eV on average and up to 0.5, 32 changes of volume by 0.6 Å³ and up to 3.8, with transition metals' the worst, and 18 bindings with a vacancy by 0.07 eV and up to 0.2, and all three heats at saturation were 0.3 to 0.7 eV too high; no compound was checked."}, "notes": ["One atom of Cu took the place of one of Pd or Sb or Sr in a supercell of 50 atoms that repeats every 10.4 Å, and the atoms were relaxed in the fixed cell. Each of five unlike sites was calculated.", "An element's sites are numbered in the order in which the structure lists them.", "The values leave out spin–orbit coupling."], "structure": {"origin_choice": 2, "cell": {"a": 4.667, "c": 10.771}, "sites": [["Sr", "2c", 0.25, 0.25, 0.2407], ["Pd", "2a", 0.75, 0.25, 0], ["Pd", "2c", 0.25, 0.25, 0.6279], ["Sb", "2b", 0.75, 0.25, 0.5], ["Sb", "2c", 0.25, 0.25, 0.8735]], "relaxed_in": "r²SCAN", "starting_structure": "a calculated one from the Materials Project"}, "values": {"replaces": "Pd", "site": ["Pd", "2a", 0.75, 0.25, 0], "heat_of_solution_from_its_element_eV": -0.05, "chemical_potential_of_the_replaced_atom_for_that_heat_from_its_element_eV": -0.84, "heat_of_solution_at_saturation_eV": 0.05, "change_of_volume_Å3_per_solute_atom": -2.1}, "ground_state": {"method": "r²SCAN", "program": "dft", "energy_above_hull_meV_per_atom": 0, "magnetic_order": "none"}, "notes_on_the_results": {"notes": ["Its heat of solution on Pd1 is −0.05 eV, counted from fcc Cu (space group Fm-3m), so dissolving it gives off heat. That is for the growth of the host that favours the solute most, with a chemical potential, counted from the element at 0 K, of −0.84 eV for Pd, in equilibrium with solid PdSb₂ from the Materials Project and solid Sr₂Sb₃ from the Materials Project. The heat would be 0.00 eV on Pd2, 0.34 eV on Sb1, 1.64 eV on Sr and 1.66 eV on Sb2, in the growth that favours each. So those differences needn't be site preferences. The Cu prefers the site of Pd1 to that of Sb1 by 0.93 eV where the host is grown poorest in Pd, the site of Pd1 to that of Sb1 by 0.02 eV where it is poorest in Sb, and the site of Pd1 to that of Sb1 by 0.29 eV where it is poorest in Sr. At saturation the heat on Pd1 is 0.05 eV, with chemical potentials, counted from the elements at 0 K, of 0.00 eV for Cu and −0.75 eV for Pd, in equilibrium with elemental Cu, solid PdSb₂ from the Materials Project and solid SrCuSb from the Materials Project. The higher the heat at saturation, the less dissolves.", "With the Cu on Pd1, relaxing moves the nearest atoms: 4 Sb by 0.04 Å inwards. The Cu stays on the site, and as nearest neighbours has 4 Sb at 2.67 Å. By the cell's stress and the host's bulk modulus, each atom of Cu would shrink the crystal by 2.1 Å³, or 9% of a mean atom's volume. The Cu has next to no moment.", "On Pd2 the Cu would change the volume by −3.2 Å³, and has 5 Sb at 2.58 to 2.69 Å. On Sb1 it would change the volume by −13.5 Å³, and has 4 Pd at 2.68 Å and 4 Sb at 3.12 to 3.20 Å. On Sr it would change the volume by −2.9 Å³, ends 1.44 Å off the site, and has 4 Pd at 2.58 to 2.66 Å and 3 Sb at 2.66 to 3.09 Å. On Sb2 it would change the volume by −8.7 Å³, and has 5 Pd at 2.60 to 2.63 Å.", "No site between the atoms was calculated. Each cell was relaxed again after the Cu had been pushed 0.3 Å off its place, so that no symmetry could hold it. That gained no more than 0.02 eV. A lower form may still have been missed. Zero-point motion and the entropy of vibrations are left out."]}, "run_times": {"this_property": ["Choice of a supercell: 3 s on 16 vCPUs (AMD EPYC).", "r²SCAN single point, 3 runs (10 atoms, 720 k-points): 96 s to 1.8 min each on 4 vCPUs (AMD EPYC), summing to 5.2 min.", "r²SCAN single point, 15 runs (50 atoms): from 80 s (18 k-points, spin-polarised) to 5.8 min (144 k-points) on 16 vCPUs, summing to 60 min.", "r²SCAN relaxation in a fixed cell, 15 runs (50 atoms, 18 k-points): from 63 s (4 steps) to 2.4 min (11 steps) on 16 vCPUs (AMD EPYC), summing to 22 min.", "Together these used 22 vCPU-hours.", "Its runs, timed or not, include those on the perfect crystal, but not any shared ones behind its elements' energies and its competing phases."]}}